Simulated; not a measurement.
{"formula": "WSe2", "space_group": "P6_3/mmc", "property": "point defect", "of": {"defect": "P on W's site"}, "method": {"name": "DD-RSH-CAM supercell at one k-point, with the atoms relaxed from where r²SCAN+rVV10 left them after a search in PBEsol, and corrected for its size, with r²SCAN+rVV10's changes of energy in a larger supercell of 114 atoms", "program": "VASP 6.6.1, with our DFT code for the band gap and the permittivities, and pydefect 0.10.1 for the correction", "known_error": "This sort of defect wasn't checked systematically, but donors' levels deeper than 0.1 eV were 0.4 eV from measured ones on average, and anion vacancies' 0.2 eV; those tests had no larger supercell and no relaxation in the hybrid. This method failed a later check on impurities of many sorts, though it would have passed without the cases in Ge. It missed 6 of 24 measured levels, and we allowed at most a fifth. With each missed one put at a band edge, it was off by 19% of the gap on average, and a guess of mid-gap by 28%. That leaves out 82 more, which it hadn't settled or hadn't been run for. Of the 17 in hosts other than Ge it missed 3, and was off by 14%, against that guess's 25%."}, "notes": ["Charges from +1 to −3 were calculated, in a supercell of 54 atoms whose images lie 9.9 Å apart. There, at one mean-value k-point, away from Γ, VASP relaxed 26 defect structures with PBEsol, and then, with r²SCAN+rVV10, the best at each charge that the defect held. A relaxation stops, often at its first step in the second functional, once it is predicted to gain under 4 meV more in the first or 8 meV in the second, and that gain is counted. One that runs out of steps may have up to 50 meV left. The size correction (after Kumagai and Oba) uses a static permittivity of 6.4 to 14.6 by axis.", "Only the nearest neighbours are listed, so longer bonds may be left out.", "The remaining notes are on the crystal's structure and ground state.", "The gap in r²SCAN+rVV10 is typically 20 to 30% too narrow, by our tests."], "caution": "Some of these results are doubtful; see the notes after them.", "values": {"host_band_gap_eV": 1.52, "stable_charges": [0, -1], "transition_levels": [{"charges": "0/-1", "above_valence_band_eV": 0.55, "below_conduction_band_eV": 0.97}], "capture_of_a_carrier": {"charge_before": 0, "captures": "electron", "zero_phonon_line_eV": 0.97, "relaxation_energy_eV": 0.04, "mean_phonon_energy_meV": null, "huang_rhys_factor": null, "classical_barrier_to_nonradiative_capture_eV": null, "emission_peak_if_radiative_eV": 0.93, "emission_width_at_300_K_eV": 0.11}}, "structure": {"cell": {"a": 3.3, "c": 13.149}, "sites": [["W", "2c", "1/3", "2/3", 0.25], ["Se", "4f", "1/3", "2/3", 0.6233]], "relaxed_in": "r²SCAN+rVV10", "starting_structure": "a measured one from the Crystallography Open Database"}, "ground_state": {"method": "r²SCAN+rVV10", "program": "our DFT code", "energy_above_hull_meV_per_atom": 0, "magnetic_order": "none"}, "notes_on_the_results": {"notes": ["VASP then relaxed the perfect cell and five of the defect's structures in DD-RSH-CAM, on the same lattice but without dispersion forces. The perfect cell's atoms moved by up to 0.02 Å, which gained 0.21 eV, and the defect's structures were given the same moves beforehand. The valence-band top is the perfect cell's highest level, moved by r²SCAN's step from its k-point to the true top. The gap of 1.52 eV is DD-RSH-CAM's by our DFT code on r²SCAN's structure, plus the 0.02 eV by which relaxing widened it at the cell's k-point. These values leave out spin–orbit coupling, which narrows the ground state's gap by 0.08 eV. DD-RSH-CAM's share of exact exchange falls from 100% at short range to 8% at long range, which is the inverse of the crystal's electronic permittivity, and is half way between at 0.4 Å. Where a band edge is made of d levels whose shell isn't full, DD-RSH-CAM's gap can be far too wide: by 1 to 3 eV in the monoxides from MnO to NiO (Liu et al., 2020, J. Phys.: Condens. Matter 32, 015502). In our tests it is 0.7 eV too wide in TiO₂, whose shell is empty, and in LiCoO₂, whose cobalt has no moment, it is 6.5 eV where HSE06 gives 4.2.", "With r²SCAN+rVV10, VASP also relaxed the states that are stable or nearly so in a larger supercell, of 114 atoms whose images lie 14.4 Å apart, and corrected them likewise. That changed their energies by +0.24 eV at +1, +0.15 eV at 0, +0.01 eV at −1 and −0.08 eV at −2. DD-RSH-CAM wasn't run in that cell, and its energies at those charges are given the same changes. A still larger cell might move a level by up to as much again, either way.", "As the Fermi level rises through the gap, the defect's charge goes from 0 to −1. (0/−1) lies 0.55 eV above the valence-band top and 0.97 eV below the conduction-band bottom. No positive state was found to be stable in the gap (though the crossing (+1/0) lies only 0.06 eV inside the valence band).", "Counting from the valence-band top, the study from r²SCAN+rVV10's energies, in HSE06's gap of 1.5 eV, has (0/−1) at 0.51 eV; (−1/−2) at 1.48 eV. That puts (0/−1) 0.99 eV and (−1/−2) 0.02 eV below HSE06's conduction-band bottom. Not all of that study's levels are settled.", "At a charge of 0, with one unpaired electron and 78% of the atoms' spin on four W, it has 5 Se at 2.36 to 2.66 Å and 2 W at 2.71 Å, where W had 6 Se at 2.51 Å (of which 1 Se is now 3.53 Å away), and lies 0.8 Å off the site. At a charge of −1, it has 5 Se at 2.37 to 2.67 Å and 2 W at 2.71 Å, where W had 6 Se at 2.51 Å (of which 1 Se is now 3.51 Å away), and lies 0.8 Å off the site.", "At a charge of −3 it can rearrange, but the best such structure that was found misses being stable by 0.72 eV where it comes nearest: it has 4 Se at 2.44 Å and 2 W at 2.73 to 2.77 Å, where W had 6 Se at 2.51 Å (of which 2 Se are now 3.07 to 3.10 Å away), and lies 0.7 Å off the site.", "The defect's own relaxation in DD-RSH-CAM gained 0.13 eV at +1, 0.01 eV at 0, 0.01 eV at −1, 0.01 eV at −2 and 0.01 eV at −3.", "At a charge of 0 the defect can capture an electron from the conduction-band bottom, which frees 0.97 eV. The atoms then move, by 1.2 amu^½ Å in mass-weighted distance, and give 0.04 eV to phonons, so the emission peaks at 0.93 eV. They relax too little within the cell for the phonons' energy to be told from noise, but by a classical estimate the band is 0.11 eV wide at half its height at 300 K. As it came, that energy is 24 meV, for a Huang–Rhys factor of 1.7, which is only for information. The two states' parabolas cross 5.3 eV up, which is the classical barrier to capture without light. Any error in DD-RSH-CAM's gap passes into these energies. With so little relaxation the barrier can't be told from noise either. This hybrid's light wasn't checked against measurement.", "The functionals r²SCAN+rVV10, HSE06 and DD-RSH-CAM agree that this defect can turn negative (an acceptor level), and that it is stable at a charge of 0 and −1. A level counts here however deep it is, and needn't dope the crystal. Further charges may be stable in r²SCAN+rVV10. The one level that can be compared is (0/−1): r²SCAN+rVV10, HSE06 and DD-RSH-CAM put it 34%, 35% and 36% of the way up their gaps, and differ by 2% of the gap. These results aren't independent: each hybrid starts from r²SCAN+rVV10's structures and spins and tries no other charge, and r²SCAN+rVV10 takes HSE06's band edges.", "Across a series of dopants on W's site in this crystal, r²SCAN+rVV10, HSE06 and DD-RSH-CAM mostly agree on the trend of the levels that all three give as values. Among 15 dopants, 109 pairs of those levels have the same charges and lie at least 5% of the gap apart in some functional, and all three put 108 of these pairs in the same order. That leaves out any level that one of them doesn't settle, on which they may agree less. On whether a dopant can turn positive, negative, both or neither anywhere in the gap, they agree for 13 of the 15 whose stable charges all three give."]}, "run_times": {"this_property": ["Our DFT code, r²SCAN DFPT permittivity and Born charges with their ground state (6 atoms, 128 k-points, further k-points of its own for the field's response): 41 s on 4 vCPUs (Intel Xeon).", "Our DFT code, RPA@r²SCAN dielectric matrix at one q-point with its ground state (6 atoms, 9 k-points, 1,113 empty bands, 150 eV screening cutoff): 21 s on 16 vCPUs (Intel Xeon).", "Our DFT code, DD-RSH-CAM single point (6 atoms, 128 k-points): 33 s on 16 vCPUs (Intel Xeon).", "Our DFT code, DD-RSH-CAM's screened stand-in single point with band energies (6 atoms, 128 k-points, bands at 3 k-points): 23 s on 16 vCPUs (AMD EPYC).", "Our DFT code, r²SCAN single point, 2 runs (6 atoms): 4 s (363 k-points) and 6 s (98 k-points) on 4 vCPUs.", "Our DFT code, r²SCAN single point with band energies, 3 runs (6 atoms): from 4 s (98 k-points, bands at 27 k-points) to 15 s (243 k-points, bands at 4 k-points) on 4 vCPUs, summing to 28 s.", "Our DFT code, HSE06 single point with band energies (6 atoms, 128 k-points, bands at 3 k-points): 21 s on 16 vCPUs (AMD EPYC).", "Our DFT code, r²SCAN DFPT Γ-point phonons, permittivity and Born charges with their ground state (6 atoms, 128 k-points, further k-points of its own for the field's response): 44 s on 4 vCPUs (AMD EPYC 9R45).", "pydefect, finite-size charge corrections, 38 runs: 1 to 3 s each on 4 vCPUs (AMD EPYC), summing to 93 s.", "Its runs, timed or not, include those on the perfect crystal, and the semilocal search for the defect's structures."]}}